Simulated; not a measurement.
{"formula": "Sr2PdTiO6", "space_group": "Fm-3m", "property": "electric field gradients and quadrupole couplings", "method": {"name": "r²SCAN", "program": "dft", "known_error": "In our tests on 74 crystals, 83 quadrupole couplings of various elements lay typically 10% from the measured ones, and within 25% four times in five, though small ones can be far off."}, "notes": ["The gradients are for atoms at rest. Vzz is the tensor's principal value of largest size. A coupling is the size of eQVzz/h, for the isotope's tabulated quadrupole moment Q (Stone, IAEA, INDC(NDS)-0833, 2021).", "The remaining notes are on the crystal's structure and ground state.", "In our tests on compounds of Rh, Ir, Pd, Pt or Au with oxygen or a halogen, the gap in r²SCAN was typically 30 to 50% narrower than HSE06's, which may itself be too wide."], "values": {"sites": {"Sr": {"Vzz_1e21_V_per_m2": 0.0}, "Pd": {"Vzz_1e21_V_per_m2": 0.0}, "Ti": {"Vzz_1e21_V_per_m2": 0.0}, "O": {"Vzz_1e21_V_per_m2": 12.2, "asymmetry": 0.0, "Vzz_axis": "along ⟨100⟩ (along its bonds to Pd and Ti)", "isotope": "17O", "quadrupole_coupling_size_MHz": 7.58, "highest_NQR_line_MHz": 2.27}}}, "structure": {"cell": {"a": 7.827}, "sites": [["Sr", "8c", 0.25, 0.25, 0.25], ["Pd", "4a", 0, 0, 0], ["Ti", "4b", 0.5, 0.5, 0.5], ["O", "24e", 0.2525, 0, 0]], "relaxed_in": "r²SCAN", "starting_structure": "a calculated one from the Alexandria database"}, "ground_state": {"method": "r²SCAN", "program": "dft", "energy_above_hull_meV_per_atom": 9, "magnetic_order": "none"}, "notes_on_the_results": {"notes": ["Among the atoms of O, Vzz lies along 3 different directions.", "By Löwdin's projections, O's p orbital along the axis of Vzz holds 1.45 electrons, and the two across it 1.75 each on average. These counts move charge from anions to cations, so they compare only between sites with like neighbours, and to about 0.03 electron. In our tests such counts followed large changes of a gradient, but not always those of about 10%.", "The remaining notes are on the crystal's structure and ground state.", "Another structure of this formula, one built by analogy with a form of Sr₂CePdO₆, in space group P2_1/c, lies 5 meV per atom below the crystal."]}, "run_times": {"this_property": ["r²SCAN single point with electric field gradients (10 atoms, 7×7×7 k-mesh): 5 s on 4 vCPUs (AMD EPYC).", "r²SCAN single point (10 atoms, 7×7×7 k-mesh): 6 s on 4 vCPUs (AMD EPYC).", "Together these used 44 vCPU-seconds."]}}